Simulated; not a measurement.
{"formula": "TaMn3", "space_group": "P3m1", "property": "magnetic moments under pressure", "method": {"name": "r²SCAN, from cells of slightly less and more volume with the shape and atoms relaxed, at 0 K", "program": "dft", "known_error": "In our tests of r²SCAN on three strongly magnetic metals, the net moment's fall with pressure was within 12% of the measured one in two of them, but three times too small in YFe₂, and in 29 crystals whose d ln m/d ln V was 1 or more, another meta-GGA found no magnetic order in half, and typically differed by a factor of two in the rest."}, "notes": ["r²SCAN can give V, Cr or Mn moments that are too large, or that the real metal lacks, and may then make it far too soft. In one test, on ten metals in which a third or more of the atoms were of those elements and had at least 1 μB, three bulk moduli were 24 to 43% below the measured ones, and the rest within 18%.", "The values leave out spin–orbit coupling.", "The remaining notes are on the crystal's structure and ground state.", "r²SCAN can give a metal moments that are too large, or that the real one lacks, and can choose the wrong order.", "r²SCAN's large moments on Mn made several metals' volumes over 5% too large in our tests."], "caution": "The crystal's structure or ground state is in some doubt; see the notes after the results.", "structure": {"cell": {"a": 4.95, "c": 7.933}, "sites": [["Ta", "1a", 0, 0, 0], ["Ta", "1a", 0, 0, 0.3623], ["Ta", "1b", "1/3", "2/3", 0.5069], ["Mn", "1b", "1/3", "2/3", 0.8663], ["Mn", "1c", "2/3", "1/3", 0.4319], ["Mn", "1c", "2/3", "1/3", 0.9317], ["Mn", "3d", 0.4948, 0.5052, 0.1815], ["Mn", "3d", 0.839, 0.161, 0.6842]], "relaxed_in": "r²SCAN", "starting_structure": "a calculated one, made by putting other elements into a structure from the Materials Project or the Crystallography Open Database and relaxing it with the learned potential PET-OMat"}, "values": {"log_moment_slope_with_log_volume": 1.87, "hydrostatic_bulk_modulus_GPa": 104}, "ground_state": {"method": "r²SCAN", "program": "dft", "energy_above_hull_meV_per_atom": 27, "magnetic_order": "antiferromagnetic"}, "notes_on_the_results": {"notes": ["With 2% less and more volume (steps of 0.02 in ln V), and the shape and atoms relaxed, in the same magnetic order, the pressure changes by +2.18 and −1.99 GPa, which is a bulk modulus of 104 GPa. Each 1% of volume changes a by 0.37% and c by 0.27%.", "The integral of the spin density's size, which is 2.35 μB per atom, changes by −3.84% when squeezed and by +3.64% when stretched, so d ln m/d ln V is 1.87.", "The remaining notes are on the crystal's structure and ground state.", "In its magnetic order, a distortion strains the crystal by up to 1.5% and shifts atoms by up to 0.09 Å, which is averaged out in the structure that is given."]}, "run_times": {"this_property": ["r²SCAN relaxation in a fixed cell, 7 runs (24 atoms, 280 k-points, spin-polarised): from 2.1 min (3 steps) to 4.3 min (6 steps) on 16 vCPUs (AMD EPYC), summing to 21 min."]}}